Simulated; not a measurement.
{"material": "amorphous In₅₉Ga₂₂Al₁₉ oxide", "family": "amorphous oxide semiconductors", "design": {"base": "In", "second": "Ga", "second_percent": 22, "third": "Al", "third_percent": 19, "fourth": null, "fourth_percent": 0}, "nominal_atomic_percent": {"Al": 7.6, "Ga": 8.8, "In": 23.6, "O": 60.0}, "method": "One cell of this glass, which learned potentials quenched from the melt and DFT then relaxed. One cell's values scatter about the glass's. Springs kept the hot anions from pairing. So fast a quench leaves more disorder than a real glass has, and the composition may really crystallise or unmix. VASP then calculated the cells in r²SCAN+rVV10 at one k-point, without spin. A cell counts as relaxed if no force is over 0.15 eV/Å. A learned potential proposes how the ions follow a strain or a field, and directions in which it slides are pinned. That can leave one cell's modulus a fifth too high. The moduli are Voigt's averages, an upper bound. Neighbours are counted within 1.32 times the cation's usual distance to its three nearest anions, and their means are over the cations. The mean bond length averages each kind of bond's median. The formation energy is from the elements' crystals and molecules, whose runs had their own cutoff and k-meshes, with no correction. The electrons' responses are plain r²SCAN's. ε∞ is from our DFT code, by perturbation theory on a 3×3×3 mesh, with the cells as VASP had relaxed them. The ions' part of κ is VASP's, with Born charges from a finite field at one k-point. The spectrum is VASP's, of independent electrons on a 3×3×3 mesh, with the empty bands raised by HSE06's shift. Tauc's line is fitted where α is 30,000 to 200,000 per cm, and no gap is given where it ends well below the cells' lowest transitions. The index is at 633 nm, from our DFT code's ε∞, with that spectrum's dispersion.", "check_against_measurements": {"summary": "Against measurements on dense films and bulk glasses of oxides and oxynitrides, this method's mean error, and its root-mean-square error in a change, were: density 1% low and 5% (45 cases); Young's modulus 18% low and 21% (29 cases); index 1% high and 3% (34 cases); dielectric constant κ 3% low and 37% (76 cases); Tauc gap 13% low and 23% (31 cases, and 1 with no value). Over amorphous materials of all sorts, they were 1% high and 2% for 50 bond lengths, and 1% high and 13% for 53 coordination numbers. No formation energy or thermal conductivity was compared. Those cases had ε∞ from VASP's finite field at one k-point, so the index and κ with our DFT code's ε∞ haven't been compared with measurements.", "properties": {"density": {"bar": "met", "least_change_taken_as_resolved": "12%"}, "Young's modulus": {"bar": "missed, with an error in a change of 21% (23% among films), against a bar of 11% and 64% for predicting no change", "least_change_taken_as_resolved": "26%"}, "refractive index": {"bar": "missed, with an error in a change of 4.1% among films, against a bar of 3.5% and 19% for predicting no change", "least_change_taken_as_resolved": "7%"}, "dielectric constant κ": {"bar": "missed, with an error in a change of 37% (45% among films), against a bar of 15% and 90% for predicting no change", "least_change_taken_as_resolved": "57%"}, "mean bond length": {"bar": "missed, with an error in a change of 2.7% among films, against a bar of 2% and 22% for predicting no change", "least_change_taken_as_resolved": "4%"}, "mean coordination number": {"bar": "missed, with an error in a change of 13% (15% among films), against a bar of 10% and 69% for predicting no change", "least_change_taken_as_resolved": "17%"}}}, "atoms_in_the_cell": {"Al": 7, "Ga": 9, "In": 24, "O": 60}, "density_g_per_cm3": 5.806, "youngs_modulus_gpa": 107.449, "mean_coordination": 5.075, "mean_bond_length_angstrom": 2.036, "formation_energy_ev_per_atom": -2.065, "static_dielectric_constant": 12.175, "refractive_index": 2.013, "bulk_modulus_gpa": 104.437, "shear_modulus_gpa": 40.439, "electronic_dielectric_constant": 3.882, "hse06_gap_between_levels_at_gamma_ev": 2.559, "failures": [], "structure_from_the_learned_potential": {"cubic_cell_side_angstrom": 10.927, "positions_angstrom": {"Al": [[5.074, 3.728, 10.239], [0.677, 2.27, 7.571], [4.347, 6.596, 8.945], [3.708, 3.437, 3.846], [9.096, 4.966, 3.911], [3.154, 5.157, 1.3], [5.895, 1.061, 9.169]], "Ga": [[9.757, 2.202, 5.376], [1.433, 5.494, 7.933], [2.219, 0.06, 8.559], [8.846, 0.596, 8.138], [6.505, 7.923, 3.568], [8.621, 7.841, 1.006], [4.407, 8.085, 0.703], [2.306, 10.219, 1.143], [7.108, 10.872, 5.311]], "In": [[6.717, 10.67, 1.314], [6.903, 8.807, 9.225], [4.322, 10.788, 3.893], [1.334, 4.737, 4.629], [10.161, 8.397, 8.645], [6.22, 5.221, 2.219], [8.212, 2.526, 0.255], [7.53, 3.169, 6.902], [1.297, 7.505, 10.832], [9.435, 5.788, 6.701], [9.173, 8.717, 5.661], [1.809, 8.709, 5.777], [3.596, 7.213, 3.51], [10.763, 7.227, 3.224], [4.676, 9.27, 7.088], [6.995, 2.367, 3.292], [1.639, 1.296, 4.47], [2.533, 2.076, 1.072], [9.804, 10.72, 2.672], [0.055, 0.474, 10.484], [4.066, 2.698, 6.822], [7.6, 5.372, 9.84], [4.69, 5.841, 6.084], [0.229, 4.329, 10.468]], "O": [[9.064, 6.592, 4.662], [8.264, 4.718, 8.025], [5.667, 4.017, 6.498], [6.416, 1.216, 10.84], [9.271, 1.397, 9.868], [8.532, 10.569, 6.456], [0.917, 3.794, 8.508], [0.62, 10.864, 1.53], [10.296, 9.119, 3.912], [2.186, 2.781, 3.073], [0.054, 8.64, 6.737], [2.469, 0.263, 10.418], [1.65, 5.539, 0.542], [9.164, 4.382, 10.868], [5.615, 6.34, 4.149], [7.923, 4.223, 2.888], [7.174, 1.516, 8.066], [10.475, 1.131, 4.109], [7.377, 9.1, 4.598], [6.256, 0.374, 3.271], [4.84, 2.489, 8.991], [8.087, 7.333, 10.235], [2.65, 8.453, 1.44], [3.47, 7.546, 10.088], [5.393, 5.314, 9.506], [2.71, 9.549, 7.581], [6.563, 3.971, 0.322], [4.917, 8.758, 2.923], [7.405, 7.038, 2.187], [8.366, 1.372, 1.984], [3.727, 3.71, 0.456], [5.528, 7.569, 8.017], [4.537, 6.32, 1.383], [2.369, 10.29, 4.515], [10.386, 7.364, 1.213], [0.773, 2.766, 5.752], [0.451, 0.623, 8.394], [5.263, 3.497, 3.026], [2.481, 1.642, 7.52], [5.894, 9.019, 0.255], [5.501, 10.347, 8.717], [8.634, 7.552, 7.42], [0.495, 9.249, 10.046], [0.55, 5.685, 6.353], [9.712, 2.086, 7.22], [3.271, 4.318, 5.427], [3.507, 0.424, 1.966], [3.848, 1.867, 4.819], [1.649, 7.18, 4.234], [10.736, 5.047, 3.287], [0.375, 6.449, 9.153], [8.507, 9.624, 1.416], [5.347, 10.691, 5.786], [0.726, 2.452, 0.237], [7.716, 1.793, 5.157], [3.849, 7.788, 5.661], [8.673, 9.869, 9.073], [9.072, 3.997, 5.398], [3.247, 5.81, 7.82], [3.044, 5.124, 3.064]]}}, "structure_relaxed_by_dft": {"cubic_cell_side_angstrom": 10.903, "positions_angstrom": {"Al": [[5.058, 3.701, 10.222], [0.666, 2.275, 7.555], [4.332, 6.578, 8.927], [3.698, 3.432, 3.839], [9.065, 4.967, 3.895], [3.151, 5.13, 1.294], [5.884, 1.043, 9.15]], "Ga": [[9.733, 2.218, 5.366], [1.421, 5.486, 7.91], [2.197, 0.053, 8.546], [8.848, 0.607, 8.132], [6.516, 7.903, 3.549], [8.613, 7.823, 0.987], [4.42, 8.068, 0.708], [2.306, 10.18, 1.152], [7.096, 10.858, 5.305]], "In": [[6.683, 10.623, 1.309], [6.919, 8.762, 9.151], [4.317, 10.769, 3.887], [1.33, 4.748, 4.618], [10.132, 8.379, 8.642], [6.205, 5.203, 2.208], [8.2, 2.53, 0.286], [7.507, 3.169, 6.889], [1.313, 7.493, 10.796], [9.39, 5.805, 6.694], [9.158, 8.708, 5.646], [1.782, 8.676, 5.748], [3.585, 7.205, 3.488], [10.737, 7.216, 3.199], [4.646, 9.238, 7.064], [6.978, 2.356, 3.286], [1.635, 1.291, 4.478], [2.522, 2.048, 1.072], [9.778, 10.695, 2.683], [0.031, 0.463, 10.482], [4.048, 2.698, 6.811], [7.569, 5.359, 9.829], [4.695, 5.842, 6.073], [0.219, 4.314, 10.456]], "O": [[9.016, 6.594, 4.646], [8.214, 4.733, 8.004], [5.65, 4.016, 6.499], [6.405, 1.201, 10.821], [9.247, 1.419, 9.862], [8.533, 10.555, 6.45], [0.921, 3.787, 8.506], [0.625, 10.835, 1.552], [10.311, 9.1, 3.913], [2.18, 2.763, 3.067], [0.044, 8.62, 6.739], [2.484, 0.259, 10.404], [1.67, 5.524, 0.506], [9.137, 4.39, 10.844], [5.612, 6.33, 4.141], [7.909, 4.204, 2.868], [7.159, 1.515, 8.053], [10.451, 1.104, 4.13], [7.381, 9.098, 4.574], [6.253, 0.367, 3.268], [4.823, 2.472, 8.967], [8.114, 7.314, 10.18], [2.646, 8.402, 1.469], [3.465, 7.559, 10.056], [5.367, 5.304, 9.513], [2.68, 9.52, 7.549], [6.542, 3.943, 0.329], [4.93, 8.739, 2.873], [7.406, 6.999, 2.164], [8.371, 1.369, 1.999], [3.72, 3.678, 0.467], [5.509, 7.52, 7.964], [4.534, 6.29, 1.364], [2.361, 10.256, 4.493], [10.391, 7.358, 1.186], [0.768, 2.785, 5.738], [0.42, 0.629, 8.381], [5.252, 3.487, 3.023], [2.458, 1.633, 7.491], [5.919, 8.971, 0.217], [5.508, 10.303, 8.673], [8.561, 7.572, 7.411], [0.52, 9.246, 10.024], [0.527, 5.689, 6.333], [9.687, 2.117, 7.218], [3.266, 4.318, 5.419], [3.536, 0.405, 1.957], [3.847, 1.863, 4.813], [1.636, 7.141, 4.22], [10.704, 5.042, 3.27], [0.352, 6.452, 9.127], [8.485, 9.596, 1.439], [5.33, 10.663, 5.775], [0.708, 2.441, 0.258], [7.695, 1.799, 5.154], [3.827, 7.776, 5.631], [8.675, 9.863, 9.089], [9.033, 4.01, 5.388], [3.236, 5.799, 7.798], [3.037, 5.109, 3.054]]}}, "run_times": ["r²SCAN response to a field in our DFT code, 4 runs (100 atoms): 25 to 30 s each on one H100."]}